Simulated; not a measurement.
{"reaction": "BiEt2 → BiEt + Et", "what": "Loss of Et from diethylbismuth as a radical, in the gas", "ligands": {"Et": "ethyl"}, "about": "Each species is calculated as one uncharged molecule in vacuum, in its lowest form found, whatever its form in a real solid, liquid or vapour. Molecules are chosen to fill series, and some have never been made.", "series": ["Loss of Et from MEt2 as a radical, in the gas", "Loss of X from BiX2 as a radical, in the gas", "Loss of Et from BiEtₙ as a radical, in the gas"], "method": {"program": "The DFT code, in Gaussian basis sets, with all electrons and scalar relativity (X2C).", "structures": "Shapes, conformers and spins were searched with the learned potential OrbMol-v2. The lowest few of each spin were then relaxed in PBE0-D3(BJ), which also gave the harmonic vibrations. That used x2c-TZVPPall on C and H, and the energies' basis on other atoms.", "energies": "Single points on those structures, each with a search for lower electronic states, in x2c-TZVPPall (quadruple zeta from K on) with added diffuse functions, and with no counterpoise correction. Open shells are unrestricted, and so is a singlet where that lowers it. Each species has the spin that is lowest in ωB97M-V, which is the main method. ωB97M(2) is a double hybrid.", "CCSD(T)": "On restricted Hartree–Fock orbitals, in x2c-TZVPPall, plus MP2's change on going to x2c-QZVPPall with added diffuse functions. Hf to Hg instead have cc-pwCVTZ-PP and cc-pwCVQZ-PP, with core potentials. The valence is correlated, with any shells just under it, and the rest is frozen. It isn't extrapolated to a complete basis.", "thermal_terms": "An ideal gas at 1 bar, of rigid rotors with PBE0-D3(BJ)'s unscaled harmonic vibrations. The entropy of modes under about 100 cm⁻¹ is damped by Grimme's formula. Only one conformer counts, so entropies and free energies of floppy molecules are rough. All the methods share these terms, and the spin–orbit shift.", "charges_and_bond_orders": "Intrinsic charges and spin populations come from the DFT code's own form of intrinsic atomic orbitals, and bond orders are Wiberg–Mayer indices in similar orbitals.", "spin_orbit_coupling": "Its shift is that of self-consistent two-component PBE0, in a triple-zeta basis with spin–orbit core potentials on heavy atoms. A light degenerate radical has its first-order lowering instead, and a free F, Cl or Br atom has its hydride's shift plus that lowering (an atom's from the DFT code's built-in PBE atom)."}, "check_against_measurements": "This reaction counts as unchecked, as the check had too few cases like it. On 36 measured main-group bond enthalpies (nearly all to H, halogens or alkyls, and none of them to Ga or In), ωB97M-V is off by a mean of 10 kJ/mol (3.1%), and passes the marks that were set beforehand.", "check_of_the_search": "Of 139 random reactions that were searched again, with 2.5 times the effort and other random starts, 0 of 263 species and 2 of 32 saddles came out over 4 kJ/mol lower. The largest fall in a barrier was 41 kJ/mol (13%). The reaction enthalpies moved by a mean of 0.1 kJ/mol (0.04%). That leaves out 1 whose repeat hadn't ended.", "products_less_reactants": {"enthalpy_at_298_K_kJ_per_mol": {"ωB97M-V": 155.0, "PBE0-D3(BJ)": 150.8, "r²SCAN-D4": 135.1, "ωB97M(2)": 159.6, "CCSD(T)": 156.3}, "agreement": "The 5 values agree on its sign. They span 25 kJ/mol, or 16% of ωB97M-V's.", "its_parts_kJ_per_mol": {"ωB97M-V electronic energy": 200.7, "spin–orbit shift": -33.6, "PBE0-D3(BJ) zero-point energy": -15.1, "heating to 298 K": 2.9}, "PBE0-D3(BJ)_entropy_at_298_K_J_per_mol_K": 182, "ωB97M-V_Gibbs_energy_at_1_bar_kJ_per_mol": {"298 K": 101, "500 K": 63, "700 K": 25}, "D3(BJ)_dispersion's_part_of_PBE0's_value_kJ_per_mol": 12.4}, "the_broken_bond_in_PBE0-D3(BJ)": {"ligand": "Et", "distances_Å": {"Bi–C": 2.269}, "bond_order": 0.94, "relaxed_force_constant_N_per_m": 168, "ligand's_intrinsic_charge_e": -0.21, "ligand's_Bader_charge_e": -0.29, "electronic_energy_to_part_the_unrelaxed_fragments_kJ_per_mol": 225, "their_relaxation_afterwards_kJ_per_mol": {"the rest": 0, "the ligand": -29}}, "ceilings_on_the_rate": {"method": "A rough ceiling, as no path was searched: the equilibrium constant, times the rate at which the two products would rejoin if every collision of hard spheres 5 Å across did so, and at most kT/h. A barrier to rejoining, a change of spin or the need to line up makes the real rate lower, perhaps by powers of ten. It's the forward rate alone, in the high-pressure limit, so a small molecule at a reactor's pressure can be far slower, and a surface far faster. The rates aren't checked against measurements, and an error of 10 kJ/mol changes one 8-fold at 300 °C. The methods share their entropies, whose error can be tenfold too, and isn't in the spread.", "200 °C": {"log10_of_the_rate_per_s": {"ωB97M-V": 2.4, "PBE0-D3(BJ)": 2.9, "r²SCAN-D4": 4.6, "ωB97M(2)": 1.9, "CCSD(T)": 2.3}, "spread_across_methods_in_powers_of_ten": 2.7, "in_ωB97M-V": {"set_by": "the products' parting", "ΔH_kJ_per_mol": 154, "log10_of_the_prefactor_of_exp(−ΔH/RT)_per_s": 19.4}}, "300 °C": {"log10_of_the_rate_per_s": {"ωB97M-V": 5.4, "PBE0-D3(BJ)": 5.8, "r²SCAN-D4": 7.2, "ωB97M(2)": 5.0, "CCSD(T)": 5.3}, "spread_across_methods_in_powers_of_ten": 2.2, "in_ωB97M-V": {"set_by": "the products' parting", "ΔH_kJ_per_mol": 153, "log10_of_the_prefactor_of_exp(−ΔH/RT)_per_s": 19.4}}, "400 °C": {"log10_of_the_rate_per_s": {"ωB97M-V": 7.5, "PBE0-D3(BJ)": 7.8, "r²SCAN-D4": 9.0, "ωB97M(2)": 7.1, "CCSD(T)": 7.4}, "spread_across_methods_in_powers_of_ten": 1.9, "in_ωB97M-V": {"set_by": "the products' parting", "ΔH_kJ_per_mol": 152, "log10_of_the_prefactor_of_exp(−ΔH/RT)_per_s": 19.3}}}, "species": [{"species": "BiEt2", "name": "diethylbismuth", "formula": "C4H10Bi", "spin": "doublet", "⟨S²⟩_in_ωB97M-V": 0.753, "starts_relaxed": {"by the learned potential": 32, "by DFT, until clearly higher": 3}, "in_PBE0-D3(BJ)": {"bonds_to_the_centre": [{"ligand": "Et", "count": 2, "distances_Å": {"Bi–C": 2.269}, "bond_order": 0.94, "relaxed_force_constant_N_per_m": 168, "ligand's_intrinsic_charge_e": -0.21}], "angles_degrees": {"C–Bi–C": [93]}, "centre's_charge_e": {"intrinsic": 0.41, "Bader": 0.58}, "centre's_intrinsic_spin_population": 1.03, "dipole_moment_D": 0.4, "highest_filled_level_eV": -5.33, "orbital_gap_eV": 3.0, "zero_point_energy_kJ_per_mol": 339.1, "entropy_at_298_K_J_per_mol_K": 388, "strongest_harmonic_infrared_bands_[cm⁻¹,km/mol]": [[455, 23], [1191, 46], [3028, 97], [3092, 53], [3127, 53]], "atoms_Å": "Bi 0.000 0.000 0.000; C -1.084 -1.425 -2.641; C 0.200 -1.305 -1.844; H -1.893 -1.849 -2.041; H -1.425 -0.453 -3.005; H -0.955 -2.070 -3.516; H 1.006 -0.877 -2.444; H 0.542 -2.277 -1.485; C 0.177 2.197 -2.315; C -0.750 1.782 -1.188; H -0.216 3.064 -2.856; H 1.168 2.467 -1.944; H 0.310 1.395 -3.044; H -1.740 1.512 -1.561; H -0.883 2.584 -0.461"}}, {"species": "BiEt", "name": "ethylbismuth", "formula": "C2H5Bi", "spin": "triplet", "⟨S²⟩_in_ωB97M-V": 2.005, "spins_tried": ["singlet", "triplet"], "starts_relaxed": {"by the learned potential": 34, "by DFT, until clearly higher": 6}, "in_PBE0-D3(BJ)": {"bonds_to_the_centre": [{"ligand": "Et", "count": 1, "distances_Å": {"Bi–C": 2.271}, "bond_order": 0.96, "relaxed_force_constant_N_per_m": 165, "ligand's_intrinsic_charge_e": -0.19}], "centre's_charge_e": {"intrinsic": 0.19, "Bader": 0.28}, "centre's_intrinsic_spin_population": 2.04, "dipole_moment_D": 0.53, "highest_filled_level_eV": -5.7, "orbital_gap_eV": 3.32, "zero_point_energy_kJ_per_mol": 168.3, "entropy_at_298_K_J_per_mol_K": 315, "strongest_harmonic_infrared_bands_[cm⁻¹,km/mol]": [[1187, 36], [1491, 12], [3028, 48], [3094, 23], [3129, 21]], "atoms_Å": "Bi 0.000 0.000 0.000; C -1.148 0.851 -2.850; C 0.131 0.300 -2.247; H -1.995 0.183 -2.679; H -1.409 1.822 -2.425; H -1.050 0.984 -3.932; H 0.976 0.970 -2.415; H 0.390 -0.672 -2.670"}}, {"species": "Et", "name": "ethyl radical", "formula": "C2H5", "smiles": "[CH2]C", "spin": "doublet", "⟨S²⟩_in_ωB97M-V": 0.753}], "run_times": ["search over shapes, conformers and spins, with the learned potential OrbMol-v2, 3 runs (7 to 15 atoms): 14 to 51 s each on 4 vCPUs (AMD EPYC, Intel Xeon).", "PBE0-D3(BJ) relaxations and vibrations, in the DFT code (15 atoms): 369 s on 8 vCPUs (AMD EPYC).", "single points in four functionals, with PBE0's charges and bond orders, in the DFT code (15 atoms): 107 s on 8 vCPUs (AMD EPYC).", "PBE0-D3(BJ) relaxations and vibrations, in the DFT code, 2 runs (7 to 8 atoms): 20 to 461 s each on 4 vCPUs (AMD EPYC).", "single points in four functionals, with PBE0's charges and bond orders, in the DFT code, 2 runs (7 to 8 atoms): 19 to 87 s each on 4 vCPUs (AMD EPYC).", "PBE0 single points without and with spin–orbit coupling, in the DFT code, 3 runs (7 to 15 atoms): 6 to 49 s each on 4 vCPUs (AMD EPYC).", "CCSD(T) in a triple-zeta basis, and MP2 in a quadruple-zeta one, in the DFT code (15 atoms): 576 s on 16 vCPUs (Intel Xeon).", "CCSD(T) in a triple-zeta basis, and MP2 in a quadruple-zeta one, in the DFT code (8 atoms): 106 s on 8 vCPUs (AMD EPYC).", "CCSD(T) in a triple-zeta basis, and MP2 in a quadruple-zeta one, in the DFT code (7 atoms): 9 s on 4 vCPUs (AMD EPYC).", "PBE0-D3(BJ) single points of the two unrelaxed fragments, in the DFT code (8 atoms): 7 s on 4 vCPUs (AMD EPYC)."]}